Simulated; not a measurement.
{"series": "Ions by the loss of Me from GeMe2Brₙ, in the gas", "what_changes": "the number of Br ligands, n", "about": "These values are gathered from the members' own records, and the series may have further members that aren't given here. A pair of members is compared in the methods that have both. The methods disagree on it if two put it in opposite orders, each by more than any stated margin, and it's otherwise too close to tell if one is within that margin. Signs are counted likewise. A percentage is null where the mean size is within the margin. Agreement between methods doesn't show that they're right.", "quantities": [{"quantity": "the threshold at 0 K of dissociative attachment, with the electron on what is lost, in eV", "methods_and_checks": ["A threshold is the least energy that an electron has to bring for the parts at rest, with no barrier or resonance calculated, and a negative one means that the step gives out energy. Single points in PySCF, in a triple-zeta basis with diffuse functions (quadruple zeta for CCSD(T)), on ωB97X-D3(BJ) structures, with a shared spin–orbit shift and, unless the value is vertical, zero-point energy. A member may never have been made. Each ion has the lowest form that any start reached. Other isomers weren't searched for, and may lie lower. Thresholds of attachment aren't checked against measurements."], "members": [{"member": "e⁻ + GeMe2 → GeMe + CH3⁻", "note": "GeMe2 keeps 1 imaginary mode, of up to 65i cm⁻¹, which pushing the atoms that way didn't remove.", "ωB97M-V": 2.68, "PBE0-D3(BJ)": 2.74, "r²SCAN-D4": 2.66, "B2GP-PLYP-D3(BJ)": 2.73, "CCSD(T)": 2.68}, {"member": "e⁻ + GeMe2Br → GeMeBr + CH3⁻", "ωB97M-V": 1.62, "PBE0-D3(BJ)": 1.85, "r²SCAN-D4": 1.83, "B2GP-PLYP-D3(BJ)": 1.75, "CCSD(T)": 1.65}, {"member": "e⁻ + GeMe2Br2 → GeMeBr2 + CH3⁻", "ωB97M-V": 3.24, "PBE0-D3(BJ)": 3.26, "r²SCAN-D4": 3.13, "B2GP-PLYP-D3(BJ)": 3.31, "CCSD(T)": 3.3}], "agreement": {"margin": 0.05, "all methods": {"on_each_member's_sign": {"agree": 3, "disagree": 0}, "on_each_pair's_order": {"agree": 3, "disagree": 0}}, "PBE0-D3(BJ) against ωB97M-V": {"on_each_member's_sign": {"agree": 3, "disagree": 0}, "on_each_pair's_order": {"agree": 3, "disagree": 0}, "mean_difference": 0.103, "mean_absolute_difference_as_percent_of_the_mean_size": 4.1, "mean_absolute_difference_in_changes_between_members_as_percent_of_their_mean_size": 13.0}, "r²SCAN-D4 against ωB97M-V": {"on_each_member's_sign": {"agree": 3, "disagree": 0}, "on_each_pair's_order": {"agree": 3, "disagree": 0}, "mean_difference": 0.0267, "mean_absolute_difference_as_percent_of_the_mean_size": 4.5, "mean_absolute_difference_in_changes_between_members_as_percent_of_their_mean_size": 19.8}, "B2GP-PLYP-D3(BJ) against ωB97M-V": {"on_each_member's_sign": {"agree": 3, "disagree": 0}, "on_each_pair's_order": {"agree": 3, "disagree": 0}, "mean_difference": 0.0833, "mean_absolute_difference_as_percent_of_the_mean_size": 3.3, "mean_absolute_difference_in_changes_between_members_as_percent_of_their_mean_size": 4.9}, "CCSD(T) against ωB97M-V": {"on_each_member's_sign": {"agree": 3, "disagree": 0}, "on_each_pair's_order": {"agree": 3, "disagree": 0}, "mean_difference": 0.03, "mean_absolute_difference_as_percent_of_the_mean_size": 1.2, "mean_absolute_difference_in_changes_between_members_as_percent_of_their_mean_size": 3.7}}}, {"quantity": "the threshold at 0 K of dissociative ionisation, in eV", "methods_and_checks": ["A threshold is the least energy that an electron has to bring for the parts at rest, with no barrier or resonance calculated, and a negative one means that the step gives out energy. Single points in PySCF, in a triple-zeta basis with diffuse functions (quadruple zeta for CCSD(T)), on ωB97X-D3(BJ) structures, with a shared spin–orbit shift and, unless the value is vertical, zero-point energy. A member may never have been made. Each ion has the lowest form that any start reached. Other isomers weren't searched for, and may lie lower. The check that follows covers only the members that are marked as within it. On 16 measured thresholds of dissociative ionisation (of halomethanes, three hydrides and three carbonyls), ωB97M-V is off by a mean of 0.25 eV (2.1%), which passes the limit of 3% that was set beforehand, as do its trends."], "members": [{"member": "e⁻ + GeMe2 → GeMe⁺ + CH3 + 2 e⁻", "note": "GeMe2 keeps 1 imaginary mode, of up to 65i cm⁻¹, which pushing the atoms that way didn't remove.", "ωB97M-V": 9.63, "PBE0-D3(BJ)": 9.68, "r²SCAN-D4": 9.65, "B2GP-PLYP-D3(BJ)": 9.64, "CCSD(T)": 9.74}, {"member": "e⁻ + GeMe2Br → GeMeBr⁺ + CH3 + 2 e⁻", "ωB97M-V": 10.34, "PBE0-D3(BJ)": 10.31, "r²SCAN-D4": 10.2, "B2GP-PLYP-D3(BJ)": 10.31, "CCSD(T)": 10.43}, {"member": "e⁻ + GeMe2Br2 → GeMeBr2⁺ + CH3 + 2 e⁻", "ωB97M-V": 10.77, "PBE0-D3(BJ)": 10.68, "r²SCAN-D4": 10.55, "B2GP-PLYP-D3(BJ)": 10.7, "CCSD(T)": 10.82}], "agreement": {"margin": 0.05, "all methods": {"on_each_member's_sign": {"agree": 3, "disagree": 0}, "on_each_pair's_order": {"agree": 3, "disagree": 0}}, "PBE0-D3(BJ) against ωB97M-V": {"on_each_member's_sign": {"agree": 3, "disagree": 0}, "on_each_pair's_order": {"agree": 3, "disagree": 0}, "mean_difference": -0.0233, "mean_absolute_difference_as_percent_of_the_mean_size": 0.6, "mean_absolute_difference_in_changes_between_members_as_percent_of_their_mean_size": 12.3}, "r²SCAN-D4 against ωB97M-V": {"on_each_member's_sign": {"agree": 3, "disagree": 0}, "on_each_pair's_order": {"agree": 3, "disagree": 0}, "mean_difference": -0.113, "mean_absolute_difference_as_percent_of_the_mean_size": 1.2, "mean_absolute_difference_in_changes_between_members_as_percent_of_their_mean_size": 21.1}, "B2GP-PLYP-D3(BJ) against ωB97M-V": {"on_each_member's_sign": {"agree": 3, "disagree": 0}, "on_each_pair's_order": {"agree": 3, "disagree": 0}, "mean_difference": -0.03, "mean_absolute_difference_as_percent_of_the_mean_size": 0.4, "mean_absolute_difference_in_changes_between_members_as_percent_of_their_mean_size": 7.0}, "CCSD(T) against ωB97M-V": {"on_each_member's_sign": {"agree": 3, "disagree": 0}, "on_each_pair's_order": {"agree": 3, "disagree": 0}, "mean_difference": 0.0833, "mean_absolute_difference_as_percent_of_the_mean_size": 0.8, "mean_absolute_difference_in_changes_between_members_as_percent_of_their_mean_size": 5.3}}}, {"quantity": "the threshold at 0 K of dissociative attachment, with the electron on what remains, in eV", "methods_and_checks": ["A threshold is the least energy that an electron has to bring for the parts at rest, with no barrier or resonance calculated, and a negative one means that the step gives out energy. Single points in PySCF, in a triple-zeta basis with diffuse functions (quadruple zeta for CCSD(T)), on ωB97X-D3(BJ) structures, with a shared spin–orbit shift and, unless the value is vertical, zero-point energy. A member may never have been made. Each ion has the lowest form that any start reached. Other isomers weren't searched for, and may lie lower. Thresholds of attachment aren't checked against measurements."], "members": [{"member": "e⁻ + GeMe2 → GeMe⁻ + CH3", "note": "GeMe2 keeps 1 imaginary mode, of up to 65i cm⁻¹, which pushing the atoms that way didn't remove.", "ωB97M-V": 2.02, "PBE0-D3(BJ)": 1.82, "r²SCAN-D4": 1.56, "B2GP-PLYP-D3(BJ)": 1.94, "CCSD(T)": 1.91}, {"member": "e⁻ + GeMe2Br → GeMeBr⁻ + CH3", "ωB97M-V": 0.59, "PBE0-D3(BJ)": 0.62, "r²SCAN-D4": 0.47, "B2GP-PLYP-D3(BJ)": 0.61, "CCSD(T)": 0.57}, {"member": "e⁻ + GeMe2Br2 → GeMeBr2⁻ + CH3", "ωB97M-V": 0.28, "PBE0-D3(BJ)": 0.32, "r²SCAN-D4": 0.15, "B2GP-PLYP-D3(BJ)": 0.33, "CCSD(T)": 0.33}], "agreement": {"margin": 0.05, "all methods": {"on_each_member's_sign": {"agree": 3, "disagree": 0}, "on_each_pair's_order": {"agree": 3, "disagree": 0}}, "PBE0-D3(BJ) against ωB97M-V": {"on_each_member's_sign": {"agree": 3, "disagree": 0}, "on_each_pair's_order": {"agree": 3, "disagree": 0}, "mean_difference": -0.0433, "mean_absolute_difference_as_percent_of_the_mean_size": 9.3, "mean_absolute_difference_in_changes_between_members_as_percent_of_their_mean_size": 13.8}, "r²SCAN-D4 against ωB97M-V": {"on_each_member's_sign": {"agree": 3, "disagree": 0}, "on_each_pair's_order": {"agree": 3, "disagree": 0}, "mean_difference": -0.237, "mean_absolute_difference_as_percent_of_the_mean_size": 24.6, "mean_absolute_difference_in_changes_between_members_as_percent_of_their_mean_size": 19.5}, "B2GP-PLYP-D3(BJ) against ωB97M-V": {"on_each_member's_sign": {"agree": 3, "disagree": 0}, "on_each_pair's_order": {"agree": 3, "disagree": 0}, "mean_difference": -0.00333, "mean_absolute_difference_as_percent_of_the_mean_size": 5.2, "mean_absolute_difference_in_changes_between_members_as_percent_of_their_mean_size": 7.5}, "CCSD(T) against ωB97M-V": {"on_each_member's_sign": {"agree": 3, "disagree": 0}, "on_each_pair's_order": {"agree": 3, "disagree": 0}, "mean_difference": -0.0267, "mean_absolute_difference_as_percent_of_the_mean_size": 6.2, "mean_absolute_difference_in_changes_between_members_as_percent_of_their_mean_size": 9.2}}}]}